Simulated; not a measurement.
{"formula": "Cu2CdSiSeS3", "space_group": "Cm", "property": "dielectric response", "method": {"name": "r²SCAN perturbation theory, at 0 K", "program": "dft"}, "notes": ["In our tests on crystals that have gaps under 1.5 eV and no Pb or Bi, the electronic permittivity was up to 40% off.", "Our six compounds of Cu had electronic permittivities 15 to 38% too high.", "The indices and the reflectance, at normal incidence, hold well below the gap and above the vibrations, and the polarisability is by Clausius and Mossotti's relation. A single permittivity is a mean over directions, and the single index and the reflectance follow from the mean electronic permittivity. The principal indices are listed lowest first, and the birefringence is their spread.", "Tensors have x along a and y in the plane of a and b, and a Born tensor is that of the atom at its site's listed position, with a row for each direction of the field. An element's sites are numbered in the structure's order.", "The listed frequencies are harmonic, at Γ and transverse, with each degenerate set given once. Stability away from Γ wasn't calculated.", "The static permittivity is for a cell that keeps its shape, so it leaves out any part from a piezoelectric strain.", "The remaining notes are on the crystal's structure and ground state.", "r²SCAN puts Cu's and Ag's filled d levels too high, so such a compound's gap is typically 0.6 to 1.1 eV too narrow, and can close."], "caution": "Some of these results are doubtful; see the notes after them.", "structure": {"cell": {"a": 7.823, "b": 7.805, "c": 6.473, "beta": 126.49}, "sites": [["Cu", "4b", 0, 0.2357, 0], ["Cd", "2a", 0.4908, 0, 0.4784], ["Si", "2a", 0.9813, 0, 0.4806], ["Se", "2a", 0.3443, 0, 0.7537], ["S", "2a", 0.8945, 0, 0.7394], ["S", "4b", 0.3595, 0.2823, 0.2265]], "relaxed_in": "r²SCAN", "starting_structure": "a calculated one from the Open Quantum Materials Database"}, "values": {"static_permittivity": 9.92, "electronic_permittivity": 7.16, "ionic_permittivity": 2.76, "refractive_index": 2.68, "principal_refractive_indices": [2.655, 2.667, 2.706], "birefringence": 0.051, "reflectance_below_the_gap": 0.208, "electronic_polarisability_Å3_per_formula_unit": 25.5, "static_permittivity_tensor": [[10.3, 0, 0.05], [0, 10.3, 0], [0.05, 0, 9.21]], "electronic_permittivity_tensor": [[7.26, 0, 0.1], [0, 7.05, 0], [0.1, 0, 7.18]], "born_charges_e": [{"site": "Cu", "mean": 0.76, "tensor": [[0.73, 0.1, 0.03], [-0.16, 0.82, -0.09], [0.03, -0.12, 0.73]]}, {"site": "Cd", "mean": 2.36, "tensor": [[2.61, 0, -0.06], [0, 2.6, 0], [0.01, 0, 1.88]]}, {"site": "Si", "mean": 2.92, "tensor": [[2.81, 0, 0.02], [0, 2.84, 0], [-0.04, 0, 3.1]]}, {"site": "Se", "mean": -1.53, "tensor": [[-2.19, 0, -0.3], [0, -0.95, 0], [-0.29, 0, -1.46]]}, {"site": "S1", "mean": -1.73, "tensor": [[-2.54, 0, 0.36], [0, -1.03, 0], [0.34, 0, -1.64]]}, {"site": "S2", "mean": -1.77, "tensor": [[-1.08, -0.04, -0.04], [0.02, -2.55, -0.38], [-0.04, -0.38, -1.68]]}], "infrared_active_frequencies_cm-1": [56, 57, 77, 83, 109, 113, 145, 167, 170, 205, 206, 263, 266, 273, 284, 294, 296, 338, 436, 469, 494], "permittivity_that_each_adds": [0.24, 0.19, 0.03, 0.07, 0.01, 0.02, 0.24, 0.33, 0.38, 0.06, 0.02, 0.12, 0.09, 0.04, 0.04, 0.07, 0.01, 0.05, 0.23, 0.27, 0.24], "other_optical_frequencies_cm-1": [], "highest_polar_longitudinal_frequency_cm-1": 519}, "ground_state": {"method": "r²SCAN", "program": "dft", "energy_above_hull_meV_per_atom": 14, "magnetic_order": "none"}, "notes_on_the_results": {"notes": ["The k-mesh may be coarse for the vibrations. It wasn't refined further, since a small error in their forces would change the static permittivity by under 4%.", "The least direct gap is only 1.24 eV in r²SCAN, whose gaps are usually too narrow, so the electronic permittivity and the figures that follow from it may be too large. In our tests r²SCAN's ε∞ was 7% above measurement in GaAs, but 29% in Cu₂O, whose band edge has d states.", "Of the 2.76 that the ions add to the mean permittivity, 0.38 comes from the vibration at 170 cm⁻¹ (kinetic energy 29% Se, 27% Cd, 22% Cu and 15% S), 0.33 from that at 167 cm⁻¹ (40% Cu, 36% Se and 11% S) and 0.27 from that at 469 cm⁻¹ (59% Si and 41% S). The lowest vibration that adds 0.1 or more is at 56 cm⁻¹ (41% Cu, 38% Cd and 13% S), and adds 0.24. The polar vibrations' mean frequency, weighted by what each adds and taken over inverse squares, is 118 cm⁻¹.", "The lowest optical vibration's kinetic energy is 41% Cu, 38% Cd and 13% S, and the highest one's 63% Si and 37% S."], "on_the_method": {"known_error": "In our tests against measurements, in r²SCAN, electronic permittivities over 5, in transition metals' compounds, were typically 16% too high (12 crystals), and static ones under 20 in those compounds were 13% off (10, mostly measured at room temperature)."}}, "run_times": {"this_property": ["r²SCAN DFPT Γ-point phonons, permittivity and Born charges with their ground state (8 atoms, 128 k-points, further k-points of its own for the field's response): 3.9 min on 16 vCPUs (Intel Xeon)."]}}